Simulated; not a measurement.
{"formula": "MgZnS2", "space_group": "P-4m2", "property": "Bader charges", "method": {"name": "r²SCAN, with Bader's analysis of the density", "program": "our DFT code", "known_error": "In our tests on over 100 crystals, our DFT code's and VASP's mean charges of an element differed by 0.01 e in the median, and by about 0.3 e at most, in perchlorates, where our DFT code's match a calculation with all the electrons."}, "notes": ["A Bader charge is not an oxidation state: in a salt it's usually smaller, and in an alloy it also counts how the atoms share the space.", "Our own script averages the atoms' charges, and gives any maximum of the density on a bond between two like atoms of a non-metal or metalloid to those atoms.", "The remaining notes are on the crystal's structure and ground state.", "The gap in r²SCAN is typically 20 to 30% too narrow, by our tests."], "values": {"mean_charges_e": {"Mg": 1.67, "Zn": 0.97, "S": -1.32}, "mean_basin_volumes_Å3": {"Mg": 6.2, "Zn": 13.5, "S": 32.3}}, "structure": {"cell": {"a": 3.901, "c": 5.545}, "sites": [["Mg", "1a", 0, 0, 0], ["Zn", "1c", 0.5, 0.5, 0.5], ["S", "2g", 0, 0.5, 0.2626]], "relaxed_in": "r²SCAN", "starting_structure": "a calculated one from the Materials Project"}, "ground_state": {"method": "r²SCAN", "program": "our DFT code", "energy_above_hull_meV_per_atom": 31, "magnetic_order": "none"}, "run_times": {"this_property": ["Our DFT code, r²SCAN single point with Bader charges (4 atoms, 490 k-points): 5 s on 4 vCPUs (AMD EPYC)."]}}